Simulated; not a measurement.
{"formula": "Na2MgSiO4", "space_group": "Pc", "property": "piezoelectric response", "method": {"name": "r²SCAN, from the Berry phases and stresses of strained cells, the Born charges and the vibrations at Γ, at 0 K", "program": "dft", "known_error": "In our tests of r²SCAN on three crystals like wurtzite, d₃₃ was 2 to 20% from the measured one, and a soft crystal's coefficients, or those whose electrons' and atoms' parts largely cancel, can be much further off."}, "notes": ["The coefficients are the independent ones of one domain, in Voigt's notation, with x along a and y in the plane of a and b. e is for a held strain, and d for a free crystal. Both change sign in the inverted crystal.", "The remaining notes are on the crystal's structure and ground state.", "The gap in r²SCAN is typically 20 to 30% too narrow, by our tests."], "structure": {"cell": {"a": 5.246, "b": 5.491, "c": 8.725, "beta": 126.8}, "sites": [["Na", "2a", 0, 0.1702, 0], ["Na", "2a", 0.2516, 0.3161, 0.7553], ["Mg", "2a", 0.735, 0.3147, 0.2494], ["Si", "2a", 0.483, 0.1864, 0.502], ["O", "2a", 0.1458, 0.2122, 0.4729], ["O", "2a", 0.4328, 0.2893, 0.3095], ["O", "2a", 0.5873, 0.1016, 0.0321], ["O", "2a", 0.7544, 0.3436, 0.6928]], "relaxed_in": "r²SCAN", "starting_structure": "a measured one from the Crystallography Open Database"}, "values": {"largest_longitudinal_e_C_per_m2": 0.83, "largest_longitudinal_d_pC_per_N": 11.0, "largest_shear_d_pC_per_N": 17.4, "size_of_hydrostatic_d_pC_per_N": 1.7, "largest_longitudinal_g_mV_m_per_N": 170, "largest_thickness_coupling_k2_percent": 9.5, "largest_shear_thickness_coupling_k2_percent": 17.9, "largest_clamped_film_e31f_C_per_m2": 0.89, "largest_harvesting_figure_GPa": 14.0, "e_C_per_m2": {"e11": -0.82, "e12": 0.34, "e13": 0.48, "e15": 0.11, "e24": -0.06, "e26": 0.31, "e31": 0.03, "e32": -0.07, "e33": 0.01, "e35": 0.33}, "d_pC_per_N": {"d11": -11.0, "d12": 0.4, "d13": 8.9, "d15": 1.9, "d24": -1.2, "d26": 10.8, "d31": 0.2, "d32": -0.7, "d33": 0.4, "d35": 6.1}, "elastic_constants_GPa": {"C11": 126, "C12": 35.6, "C13": 62.6, "C22": 126, "C23": 76.5, "C33": 127, "C44": 51.0, "C55": 52.9, "C66": 28.5, "C15": -0.1, "C25": -2.0, "C35": 1.0, "C46": 0.1}}, "ground_state": {"method": "r²SCAN", "program": "dft", "energy_above_hull_meV_per_atom": 0, "magnetic_order": "none"}, "notes_on_the_results": {"notes": ["The longitudinal e is largest in size along (x, y, z) = (−1.00, 0.00, 0.05), at +0.83 C/m². Of that, −0.19 comes from the electrons with the atoms held, and +1.02 from the atoms' shifts.", "A plate's most nearly longitudinal thickness vibration has a coupling k² of up to 9.5%, with the plate's normal along (x, y, z) = (−1.00, 0.00, 0.03). Along it, the static permittivity with the cell held is 5.8, and the stiffness against stretching is 127 GPa. A shear thickness vibration's k² is up to 17.9%, with the normal along (x, y, z) = (0.85, 0.00, 0.53). Its motion is along (x, y, z) = (−0.59, 0.00, 0.81), with an e of 0.62 C/m² in size and a stiffness at zero field of 36.0 GPa. The static permittivity along that normal is 5.5.", "In a film that its substrate holds in the plane, the transverse coefficient e₃₁,f, which is the charge on its faces for a stretch in the plane, is up to 0.89 C/m² in size, with the film's normal along (x, y, z) = (−1.00, 0.00, 0.06). With that normal, e₃₁,f is −0.89 C/m² for a stretch along (x, y, z) = (0.06, 0.00, 1.00), against −0.58 for one across that. Of the −0.89, +0.22 comes from the electrons with the atoms held, and −1.11 from the atoms' shifts. The harvesting figure e₃₁,f²/ε is up to 14.0 GPa, with the normal along (x, y, z) = (−1.00, 0.00, 0.06), where the film's relative permittivity is 6.4.", "In size, the largest longitudinal d is 11.0 pC/N, along (x, y, z) = (−1.00, 0.00, 0.03). The largest voltage coefficient g of a plate with electrodes on its faces, which is d over the free crystal's permittivity, both along its normal, is 170 mV m/N, along (x, y, z) = (−1.00, 0.00, 0.04). The largest shear coefficient of any cut is 17.4 pC/N in size, with the field along (x, y, z) = (0.85, 0.00, 0.52), and the shear in a plane that contains the field. The hydrostatic coefficient, which is the polarisation that an equal pressure on all sides gives, is 1.7 pC/N in size."]}, "run_times": {"this_property": ["r²SCAN DFPT Γ-point phonons, permittivity and Born charges with their ground state (16 atoms, 54 k-points, further k-points of its own for the field's response): 68 s on 4 vCPUs (AMD EPYC 9R45).", "r²SCAN single point with Berry-phase polarisation, 9 runs (16 atoms, 100 k-points): 19 to 74 s each on 4 vCPUs, summing to 5.7 min.", "Together these used 27 vCPU-minutes."]}}